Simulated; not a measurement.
{"formula": "TbMn2Si2", "space_group": "I4/mmm", "property": "magnetic moments under pressure", "method": {"name": "r²SCAN, from cells of slightly less and more volume with the shape and atoms relaxed, at 0 K", "program": "our DFT code", "known_error": "In our tests of r²SCAN on three strongly magnetic metals, the net moment's fall with pressure was within 12% of the measured one in two of them, but three times too small in YFe₂, and in 29 crystals whose d ln m/d ln V was 1 or more, another meta-GGA found no magnetic order in half, and typically differed by a factor of two in the rest; none of those tests used our PAW files with 4f in the core."}, "notes": ["r²SCAN can give V, Cr or Mn moments that are too large, or that the real metal lacks, and may then make it far too soft. In one test, on ten metals in which a third or more of the atoms were of those elements and had at least 1 μB, three bulk moduli were 24 to 43% below the measured ones, and the rest within 18%.", "The remaining notes are on the crystal's structure and ground state.", "Tb is calculated as trivalent, with its 4f electrons held in the core, so their moment and levels are left out. Its PAW file is pslibrary's, regenerated with an added f projector that was set by agreement with VASP.", "r²SCAN can give a metal moments that are too large, or that the real one lacks, and can choose the wrong order.", "r²SCAN's large moments on Mn made several metals' volumes over 5% too large in our tests."], "caution": "The crystal's structure or ground state is in some doubt; see the notes after the results.", "values": {"log_moment_slope_with_log_volume": 1.36, "hydrostatic_bulk_modulus_GPa": 84.2}, "structure": {"cell": {"a": 3.967, "c": 10.567}, "sites": [["Tb", "2a", 0, 0, 0], ["Mn", "4d", 0, 0.5, 0.25], ["Si", "4e", 0, 0, 0.3862]], "relaxed_in": "r²SCAN", "starting_structure": "a calculated one from the Materials Project"}, "ground_state": {"method": "r²SCAN", "program": "our DFT code", "energy_above_hull_meV_per_atom": 0, "magnetic_order_without_4f_moments": "antiferromagnetic"}, "notes_on_the_results": {"notes": ["With 2% less and more volume (steps of 0.02 in ln V), and the shape and atoms relaxed, in the same magnetic order, the pressure changes by +1.74 and −1.63 GPa, which is a bulk modulus of 84.2 GPa. Each 1% of volume changes a by 0.36% and c by 0.27%.", "The integral of the spin density's size, which is 1.47 μB per atom, changes by −2.85% when squeezed and by +2.61% when stretched, so d ln m/d ln V is 1.36.", "The remaining notes are on the crystal's structure and ground state.", "In its magnetic order, a distortion strains the crystal by up to 0.4% and shifts atoms by up to 0.01 Å, which is averaged out in the structure that is given."]}, "run_times": {"this_property": ["Our DFT code, r²SCAN relaxation in a fixed cell, 7 runs (10 atoms, 600 k-points, spin-polarised): from 23 s (2 steps) to 55 s (4 steps) on 16 vCPUs (AMD EPYC), summing to 4.2 min."]}}